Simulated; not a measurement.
{"formula": "HfTiSnC", "space_group": "P-6m2", "property": "orbital make-up of the electronic states", "method": {"name": "r²SCAN, with Löwdin's projections of the states", "program": "our DFT code", "known_error": "In our tests on 61 crystals, our DFT code and VASP agreed within 0.05 eV on a centre and 1 point on a share nine times in ten, but another choice of orbitals often changes a share by 10 to 60% of itself, and typically moves a centre by 0.1 eV, or by 0.3 for an early metal's d and 0.7 for a metal's p."}, "notes": ["Our DFT code projects the states on free atoms' orbitals, made orthogonal by Löwdin's method, and our own script averages over energy, so counts and shares are approximate.", "A shell's centre is the mean energy of the middle 80% of its filled states, over all its element's atoms, and its marks are the means around their 10% and 90% points. Its count includes its share of the bonds, so a formally empty shell has one too.", "Energies are from the Fermi level, and states are counted down to −17 eV. A shell may have gaps between its marks, so its centre is a mean and needn't be a level. Weight in a distant band can pull a mark far out, and the centre too.", "Densities of states are of both spins, and are converged to about 5%, except beside narrow peaks and in dips. Those at the Fermi level are averaged over about 0.1 eV, so beside a steep edge they take in its tail.", "The rest of the states lies in shells that aren't named, such as most elements' outer s, or in no orbital, as between the atoms. Most metals' empty p shells aren't projected on, so their neighbours' counts and shares take in part of that weight.", "These states are calculated without spin–orbit coupling, which would split Hf 5d and Sn 5p."], "structure": {"cell": {"a": 3.252, "c": 14.095}, "sites": [["Hf", "2g", 0, 0, 0.3284], ["Ti", "2h", "1/3", "2/3", 0.1627], ["Sn", "1a", 0, 0, 0], ["Sn", "1d", "1/3", "2/3", 0.5], ["C", "2i", "2/3", "1/3", 0.2397]], "relaxed_in": "r²SCAN", "starting_structure": "a calculated one from the Open Quantum Materials Database"}, "values": {"filled_shells": {"Hf 5d": {"electrons_per_atom": 3.1, "centre_eV": null, "lower_mark_eV": null, "upper_mark_eV": -0.7}, "Ti 3d": {"electrons_per_atom": 2.8, "centre_eV": -2.57, "lower_mark_eV": -6.5, "upper_mark_eV": -0.5}, "Sn 5s": {"electrons_per_atom": 1.4, "centre_eV": -7.84, "lower_mark_eV": -10.5, "upper_mark_eV": -3.6}, "Sn 5p": {"electrons_per_atom": 2.8, "centre_eV": -3.47, "lower_mark_eV": null, "upper_mark_eV": -1.5}, "C 2p": {"electrons_per_atom": 3.3, "centre_eV": -3.83, "lower_mark_eV": -5.3, "upper_mark_eV": -2.8}}, "states_at_the_fermi_level_per_eV_per_atom": 0.41, "mean_states_per_eV_per_atom_in_ranges_from_the_fermi_level": {"−1.5 to 0 eV": 0.31, "−0.3 to 0 eV": 0.33, "0 to 0.3 eV": 0.47, "0 to 1.5 eV": 0.6}, "shares_at_the_fermi_level_percent": {"Ti 3d": 48, "Hf 5d": 30, "Sn 5p": 13, "C 2p": 3, "Sn 5s": 1, "the rest": 5}, "states_at_the_fermi_level_per_eV_per_atom_of_its_element": {"Hf 5d": 0.49, "Ti 3d": 0.78, "Sn 5s": 0.022, "Sn 5p": 0.21, "C 2p": 0.057}}, "ground_state": {"method": "r²SCAN", "program": "our DFT code", "energy_above_hull_meV_per_atom": 21, "magnetic_order": "none"}, "notes_on_the_results": {"notes": ["Part of Hf 5d lies far down, among the s bands, which pull its lower mark down to −8.8 eV, and can pull its centre too, which comes out at −3.33 eV, so neither is given as a value.", "Part of Sn 5p lies far down, among the s bands, which pull its lower mark down to −7.9 eV, so that isn't given as a value.", "Within 1.5 eV of the Fermi level the density of states, per eV and atom and averaged over about 0.1 eV, is highest (0.82) at +0.60 eV. Within 1.5 eV of the Fermi level it is lowest (0.26) at −0.90 eV."]}, "run_times": {"this_property": ["Our DFT code, r²SCAN single point with density of states (8 atoms, 507 k-points, 2,645-point k-mesh for the density of states): 89 s on 4 vCPUs (Intel Xeon)."]}}